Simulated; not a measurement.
{"formula": "MoICl3", "space_group": "Cc", "property": "magnetic ground state among collinear orders", "method": {"name": "r²SCAN+U+rVV10 (U = 2.7 eV on Mo)", "program": "dft", "known_error": "On oxides and halides with a U in our tests, it told rightly whether a magnet has a net moment or is an antiferromagnet in 158 of 184, missed measured ordered moments by 0.3 μB on average, and gave an order to 10 of 11 that really have none. Its competing phases and elements may have used any of our builds. Put on one zero, their energies agreed within 0.13 meV per atom in nine of ten, but about one magnetic run in fifty ended in another state."}, "notes": ["The moments are spins alone, and a site's is that within a sphere whose radius is about 0.4 of its atom's shortest bond. That holds only a third to three quarters of a 4d or 5d ion's spin.", "A label such as Cl2 counts that element's sites, in the structure's order.", "The values with spin–orbit coupling rest on a further run, with no atom moved and the spins started along c. All the others leave it out.", "The polarisation is averaged over about 0.1 eV."], "caution": "Some of these results are doubtful; see the notes after them.", "values": {"magnetic_order": "ferromagnetic", "kind_of_order_is_decided_in_this_method": true, "net_moment_μB_per_formula_unit": 2.0, "magnetisation_T": 0.17, "site_moments_μB": {"Mo": 1.89, "I": -0.41, "Cl2": -0.05}, "spin_polarisation_at_fermi_level_percent": 100, "whole_band_gap_of_the_insulating_spin_eV": 3.32, "with_spin_orbit": {"sizes_of_spin_moments_μB": {"Mo": 1.89, "I": 0.38}, "net_spin_moment_μB_per_formula_unit": 2.05}, "without_it_on_the_same_k_points": {"sizes_of_spin_moments_μB": {"Mo": 1.89, "I": 0.41}, "net_spin_moment_μB_per_formula_unit": 2.0}, "list_of_orders": [{"order": "parallel spins", "energy_meV_per_magnetic_atom": 0}, {"order": "spins opposed in all of the Mo–Mo pairs at 3.70 Å and none at 6.14 Å", "energy_meV_per_magnetic_atom": 20}, {"order": "spins opposed in half of the Mo–Mo pairs at 3.70 Å and none at 6.14 Å", "energy_meV_per_magnetic_atom": 27}, {"order": "spins opposed in none of the Mo–Mo pairs at 3.70 Å and half at 6.14 Å", "energy_meV_per_magnetic_atom": 47}]}, "structure": {"cell": {"a": 7.277, "b": 14.978, "c": 6.183, "beta": 126.46}, "sites": [["Mo", "4a", 0, 0.0679, 0], ["I", "4a", 0.2349, 0.3062, 0.5073], ["Cl", "4a", 0.2354, 0.0528, 0.4963], ["Cl", "4a", 0.2494, 0.1778, 0.0417], ["Cl", "4a", 0.268, 0.4438, 0.0078]], "relaxed_in": "r²SCAN+U+rVV10 (U = 2.7 eV on Mo)", "starting_structure": "a calculated one from the Alexandria database"}, "ground_state": {"method": "r²SCAN+U+rVV10", "program": "dft", "energy_above_hull_meV_per_atom": 172}, "notes_on_the_results": {"notes": ["By their coarse meshes of k-points, the list's energies can be several meV off.", "This is the lowest state found from 16 collinear starts. The list's distances and energies, per Mo, are from rougher runs with fewer k-points, on the structure relaxed from parallel spins. With the two compared states relaxed and with the full k-points, the best other state lies 18.4 meV per Mo higher. The list leaves out further states, from +90 up.", "The electrons with a U may settle in several states, and this is the lowest that a search found in this cell.", "It is a half-metal, with its gap in the minority spin.", "A U works against bonds between atoms of Mo or W, and favours moments in their place. In our tests the U stretched the Mo–Mo pairs of four halides 0.6 to 0.7 Å beyond their measured lengths, which r²SCAN alone missed by 0.2 to 0.3. It stretched two other crystals' by 0.2, and left several as they were. In this crystal, atoms of Mo or W have moments, and their polyhedra share edges or faces. Not all such neighbours really bond. But if these do, their moments, their couplings and the gap may be false, and a form with shorter bonds may be more stable.", "The crystal comes out as a metal with its U, which suits insulators: a U favours moments, and an order of charges or orbitals that would open a gap can be missed."]}}